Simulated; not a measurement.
{"formula": "Ba3Al2SnSi", "space_group": "Imm2", "property": "surface energy and work function", "of": {"face": "(0 1 1)", "terminations": ["Ba, with Si at 0.91 Å beneath it as cut", "Ba, with Ba at 0.90 Å and Sn at 1.83 Å beneath it as cut"]}, "method": {"name": "r²SCAN on a slab", "program": "dft", "known_error": "In our r²SCAN tests, work functions were 0.2 eV too low on average and up to 0.7 (37 faces of 16 crystals), and five elements' mean surface energies within 21% of measurement; compounds' are untested."}, "notes": ["The surface stress is rough: in our test on one face of a metal, it went from 0.8 to 1.9 N/m with the mesh and the thickness.", "The cut breaks 12.8 Ba–Al (3.49 to 3.68 Å), 8.5 Ba–Ba (4.37 to 4.46 Å), 6.4 Ba–Si (3.57 to 3.71 Å) and 6.4 Ba–Sn (3.59 to 3.85 Å) bonds per nm², for the two new faces together.", "The slab's two sides differ, so its energy and stress are their means, and any pair of numbers is in the order of the terminations.", "The slab is bare and stoichiometric. A learned potential (PET-OMat) chose its cut and starting positions, from which r²SCAN relaxed it, with its middle held. A reconstruction may have been missed, and no other thickness was tried.", "The values leave out spin–orbit coupling."], "structure": {"cell": {"a": 4.46, "b": 5.221, "c": 20.36}, "sites": [["Ba", "2a", 0, 0, 0], ["Ba", "2a", 0, 0, 0.367], ["Ba", "2b", 0, 0.5, 0.6773], ["Al", "2b", 0, 0.5, 0.1134], ["Al", "2b", 0, 0.5, 0.2396], ["Sn", "2a", 0, 0, 0.8161], ["Si", "2a", 0, 0, 0.5476]], "relaxed_in": "r²SCAN", "starting_structure": "a calculated one from the Open Quantum Materials Database", "slab": {"atoms": 21, "thickness_A": 15.2, "surface_cell": {"a": 4.46, "b": 10.74, "gamma": 78.0}}}, "values": {"mean_surface_energy_J_per_m2": 0.76, "work_function_eV": [2.16, 2.53], "mean_tensile_surface_stress_averaged_over_directions_N_per_m": 0.6, "outer_atoms_move_out_from_slab_middle_A": [{"Ba": -0.17}, {"Ba": -0.23}]}, "ground_state": {"method": "r²SCAN", "program": "dft", "energy_above_hull_meV_per_atom": 23, "magnetic_order": "none"}, "notes_on_the_results": {"notes": ["Another cut of this face gives 0.77 J/m², as the mean of its two sides."]}, "run_times": {"this_property": ["The learned potential PET-OMat, first guess at the structure, which DFT may not use (7 atoms): 11 s on 4 vCPUs (AMD EPYC).", "The learned potential PET-OMat, screening and relaxations of candidate slabs, 3 runs (at most 112 atoms): from 49 s (1 face) to 2.4 min (13 faces) on 16 vCPUs (AMD EPYC), summing to 4.1 min.", "r²SCAN relaxation in a fixed cell, 5 runs (cell with vacuum): from 28 s (14 atoms, 63 k-points, 5 steps) to 2.4 min (28 atoms, 28 k-points, 6 steps) on 16 vCPUs, summing to 8.1 min.", "r²SCAN single point, 8 runs: from 28 s (7 atoms, 990 k-points) to 3.7 min (28 atoms, 66 k-points, cell with vacuum) on 16 vCPUs, summing to 12 min.", "Together these used 6.4 vCPU-hours.", "These runs were for 5 cuts of its faces together."]}}